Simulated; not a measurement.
{"step": "Si2Cl6* → 2 SiCl3*", "covered_by": "CH3O*, 6 in the cell, or 3.9 a nm²", "face": "NbSi₂(10-12)", "about": "Part of a network of reactions for the thermal atomic layer deposition of NbSi2 on itself. The slab was cut from the crystal at rev-vdW-DF2's lattice (a = 4.810, c = 6.607 Å), and is 7.6 Å thick, with its lowest 52% of atoms held and Si outermost. In rev-vdW-DF2 it had the lowest surface energy, by only 1 to 3%, of 24 endings of 6 low-index faces that aren't polar, each in its smallest cell, at chemical potentials midway between those of the film's equilibria with its two neighbouring solids. In rev-vdW-DF2's tests of this slab with Cl, CO and an adatom, a finer k-mesh than the energies' moved an energy of adsorption by up to 0.006 eV (0.5%), a wider cell (where the site was the same) by 0.01 eV (1.0%), and more held layers by 0.03 eV (2.5%), where the percentages are of those energies' mean size.", "method": "Plane-wave PAW DFT in our DFT code. rev-vdW-DF2 made the structures and vibrations, from starts that learned potentials proposed, and r²SCAN+rVV10, optB88-vdW and RPBE are single points on those structures. optB88-vdW is close kin to rev-vdW-DF2, so their agreement shows little. RPBE has no dispersion, so it binds large fragments too weakly, to the slab and to each other. A star marks what is adsorbed. Energies are electronic, with no zero-point energy unless they say so. PET-MAD ran with D3 dispersion. The slab is Nb27Si60, with its lowest 45 atoms held, in a cell of 1.53 nm² by 25 Å, with a dipole correction. Its k-mesh is 2×2 shifted for structures and 3×3 shifted for energies, which are extrapolated from a Gaussian smearing of 0.2 eV. Each energy had a search for lower electronic states. rev-vdW-DF2's also tested for a magnet, and the other methods have spin only where it found one. In a bond or a structure the slab's atoms are marked (s) and the layer's (l), and z is from the slab's highest atom under the layer alone. Atoms count as bonded within 1.22 times the sum of their covalent radii plus 0.1 Å, and hollows of different stacking aren't told apart. Wavenumbers are with the slab held still, so by the reduced mass the stretch of a bond to one of its atoms is too low, by up to about half where that atom is much the lighter. The layer is held still too, so the stretch of a heavy atom's bond to one of its light atoms can be several times too low. The layer's copies are spectators, and whatever the equation names is added to them. Every structure has that same count, which stay whole on the slab but are arranged anew, and its energy is taken against the layer alone, as its own search arranged it, which needn't be the lowest way. What is added can squeeze the spectators into the rest of a small cell, which can cost more than on a wide face at this coverage. Only a metal atom that is added, bare or in a complex, may bond to spectators, and not if one of its ligands is their like. Any other bond to one counts as another species, and so as another step. Whether such a layer would form, or last at a process's temperature, isn't tested here. Each reactant and product is at its lowest found, in a cell of its own with the whole layer. But Si2Cl6* was sought by landing the free molecule, so a lower form may lie behind a barrier. A path may pass through such a form, and the values still count from the given one.", "the_layer_alone_in_rev-vdW-DF2": {"copies_by_their_bonds": {"O to 1 Nb and 1 Si": 6}}, "search": "The learned potential PET-MAD began 18 scans and 40 guesses with the bonds half made, tried tops in 48 further arrangements of the spectators, and refined the lowest. DFT tried 2 of its lowest paths, and a lower one may exist. Moves between sites, of the spectators too, are taken to be faster than the step.", "known_errors": ["Against 15 barriers of small molecules on Ru, Rh, Ir and NiAl, derived from measurements (three are those of functionals that match molecular beams, one of them RPBE), the mean absolute error was 0.41 eV (46% of the mean size) in rev-vdW-DF2, 0.50 (55%) in r²SCAN+rVV10, 0.35 (39%) in optB88-vdW and 0.16 (18%) in RPBE. On average rev-vdW-DF2 put the 7 from the gas 0.56 eV (77%) too low, the 5 splittings on the surface 0.29 eV (31%) too low and the 3 recombinations 0.28 eV (22%) too high. In rev-vdW-DF2, 29 differences between them of over 0.2 eV (0.87 on average) were 58% off, and 86% had the right sign. So rev-vdW-DF2 missed our pass mark (0.2 eV and 25%, with differences under 50% off and 85% right in sign). RPBE met it. Trends between faces are barely tested. No measured case had a halogen, a precursor or a large ligand, or was on Mo or a silicide.", "That check is of clean faces. Among spectators only two values were checked, water's binding among O on Ru and CO's barrier to burning among O on Rh (with 0.44 of a layer, against the measured 0.5), and the mean absolute error was 0.18 eV (20% of the mean size) in rev-vdW-DF2, 0.33 (37%) in r²SCAN+rVV10, 0.18 (21%) in optB88-vdW and 0.27 (30%) in RPBE. These are too few for a pass.", "A lower arrangement may exist. A fragment that is no step's reactant has seldom had such a start.", "Of 161 random states and tops on covered faces, a search twice as long from another seed found one lower by over 0.1 eV for 29 (18%), by 1.12 eV at most, and only a higher one for 25. It found one for 1 of the 2 that had none.", "In 14 random cases with no spin in the narrower cells, VASP's r²SCAN+rVV10 gave the saddles' heights over their two ends within 0.008 eV of this program's on average (1.0% of their mean size), and 0.04 eV at worst."], "outcome": "On the lowest proposed path DFT couldn't converge this step's saddle, so the barrier is only an estimate, which may be too high or too low. The top is no stationary point: DFT relaxed it with its reacting coordinates held where PET-MAD's path was highest, and with springs on any other bond within the adsorbate that was about to part. ", "in_rev-vdW-DF2": {"apart": {"Si2Cl6*": "Si to 1 Si; Cl to 1 Nb (×2)"}, "at_the_top": {"bonds_to_the_slab_Å": {"Si2–Si(s)": [2.45], "Cl3–Nb(s)": [2.65], "Si5–Si(s)": [2.5, 2.83], "Cl6–Nb(s)": [2.68], "Cl8–Nb(s)": [2.64]}, "own_bonds_Å": {"Cl1–Si2": 2.11, "Si2–Cl3": 2.26, "Si2–Cl4": 2.1, "Si2–Si5": 2.68, "Si5–Cl6": 2.47, "Si5–Cl7": 2.14, "Si5–Cl8": 2.58}, "bader_charge_e": -1.4, "bader_charges_e": {"Cl1": -0.73, "Si2": 1.7, "Cl3": -0.69, "Cl4": -0.71, "Si5": 1.01, "Cl6": -0.64, "Cl7": -0.72, "Cl8": -0.62}, "work_function_eV": {"the_layer_alone": 3.12, "with_it": 4.46}, "wavenumbers_cm-1": "42i 42 46 62 70 83 97 100 109 122 137 142 148 161 182 190 194 216 232 250 283 422 452 477", "to_the_nearest_spectators_Å": ["Cl3–H(l) 2.80", "Cl7–H(l) 2.81", "Cl8–H(l) 2.97"], "structure_Å": "Cl1 0.00 0.00 2.92; Si2 -1.99 0.45 2.38; Cl3 -2.71 -1.64 1.92; Cl4 -2.88 0.57 4.28; Si5 -2.79 2.96 1.88; Cl6 -0.34 3.16 1.88; Cl7 -3.11 4.18 3.61; Cl8 -4.86 1.43 1.59; Si(s) -2.05 0.99 -0.01; Nb(s) -3.03 -1.35 -0.70; Si(s) -3.44 4.12 -0.24; Nb(s) 0.20 2.34 -0.61; Nb(s) -4.44 1.65 -1.01; H(l) -0.25 -2.97 1.84; H(l) -1.14 5.94 2.64; H(l) -7.57 2.46 2.28"}}, "notes": ["Si2Cl6* is bound differently on the clean face (no bond to the slab), so the two faces' values are of unlike states.", "The clean face's top is no saddle.", "The two faces' tops are bound in unlike ways, so their difference includes a change of path.", "In RPBE the reactant lies above the free molecule at this structure, so barriers and rates from that state mean little there."], "doubts": ["The barrier to getting through the layer from the gas has no estimate here, and may be what limits this step.", "Some of these results are doubtful; see the notes after them."], "notes_on_the_results": {"doubts": ["Si2Cl6*, with the layer, moves an atom of the slab by about 1.1 Å, so it doesn't simply lie on the face as that was cut.", "In rev-vdW-DF2 1 of 6 starts of Si2Cl6* didn't stay as they were. The lowest of those became SiCl2SiCl3* + Cl*, 0.42 eV above the given state, which may be short-lived.", "The top, with the layer, moves an atom of the slab by about 1.34 Å, so it doesn't simply lie on the face as that was cut."]}, "run_times": ["a search for a fragment's layers with the learned potential PET-MAD (197 atoms): 9,747 s on 16 vCPUs (AMD EPYC).", "anneals by molecular dynamics, and relaxations with a learned potential, and not DFT (117 atoms): 45 s on one shared H100.", "relaxations with a learned potential, and not DFT (117 atoms): 1 s on one shared H100.", "rev-vdW-DF2 relaxation of a slab in our DFT code, 5 runs (117 atoms): 162 to 326 s each on 16 vCPUs (AMD EPYC).", "rev-vdW-DF2 single point on a slab in our DFT code, with a search for lower electronic states, 3 runs (117 to 125 atoms): 44 to 476 s each on 16 vCPUs (AMD EPYC, Intel Xeon).", "a search for a fragment's poses with the learned potential PET-MAD (95 atoms): 624 s on 16 vCPUs (AMD EPYC).", "a search for a step's saddles with the learned potential PET-MAD, 2 runs (95 to 125 atoms): 1,661 to 5,091 s each on 16 vCPUs (AMD EPYC).", "a search for a fragment's poses among spectators with the learned potential PET-MAD (125 atoms): 2,144 s on 16 vCPUs (AMD EPYC).", "rev-vdW-DF2 search for a saddle and its ends in our DFT code, with the learned potential PET-MAD choosing the steps (125 atoms): 1,382 s on 16 vCPUs (AMD EPYC).", "r²SCAN+rVV10 single point on a slab in our DFT code, with a search for lower electronic states, 2 runs (117 to 125 atoms): 239 to 652 s each on 16 vCPUs (AMD EPYC, Intel Xeon).", "optB88-vdW single point on a slab in our DFT code, with a search for lower electronic states, 2 runs (117 to 125 atoms): 78 to 102 s each on 16 vCPUs (AMD EPYC).", "RPBE single point on a slab in our DFT code, with a search for lower electronic states, 2 runs (117 to 125 atoms): 43 to 66 s each on 16 vCPUs (AMD EPYC).", "rev-vdW-DF2 force constants of an adsorbate by finite differences in our DFT code, 2 runs (125 atoms): 380 to 470 s each on 16 vCPUs (AMD EPYC)."]}